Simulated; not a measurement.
{"formula": "Ca3SiO", "space_group": "Pnma", "property": "point defect", "of": {"defect": "O on Si's site"}, "method": {"name": "HSE06 supercell at one k-point, with the atoms held where r²SCAN left them after a search in PBEsol, and corrected for its size", "program": "VASP 6.6.1, with our DFT code for the band gap and the permittivities, and pydefect 0.10.1 for the correction", "known_error": "This sort of defect wasn't checked systematically, but donors' levels deeper than 0.1 eV were 0.3 eV from measured ones on average, and anion vacancies' 0.5 eV."}, "notes": ["Only the nearest neighbours are listed, so longer bonds may be left out."], "caution": "Some of these results are doubtful; see the notes after them.", "values": {"host_band_gap_eV": 0.61, "stable_charges": [1, 0], "further_charges_may_be_stable": true, "transition_levels": [{"charges": "+1/0", "above_valence_band_eV": 0.38, "below_conduction_band_eV": 0.24}]}, "structure": {"cell": {"a": 6.638, "b": 9.396, "c": 6.656}, "sites": [["Ca", "4c", -0.0016, 0.25, 0.035], ["Ca", "8d", 0.2366, 0.5177, 0.2634], ["Si", "4c", 0.0055, 0.25, 0.5009], ["O", "4a", 0, 0, 0]], "relaxed_in": "r²SCAN", "starting_structure": "a measured one from the Crystallography Open Database"}, "ground_state": {"method": "r²SCAN", "program": "our DFT code", "energy_above_hull_meV_per_atom": 0, "magnetic_order": "none"}, "notes_on_the_results": {"notes": ["Charges from +2 to 0 were calculated, in a supercell of 80 atoms whose images lie 13.3 Å apart. There, at one mean-value k-point, away from Γ, VASP relaxed twelve defect structures with PBEsol, and then, with r²SCAN, the best at each charge that the defect held. A relaxation stops, often at its first step in the second functional, once it is predicted to gain under 4 meV more in the first or 8 meV in the second, and that gain is counted. One that runs out of steps may have up to 50 meV left. The size correction (after Kumagai and Oba) uses a static permittivity of 28 to 32 by axis, from our DFT code's perturbation theory with r²SCAN. That functional gives this crystal a direct gap of only 0.33 eV, so the permittivity is a rough one, from a coarse k-mesh that avoids the points of high symmetry.", "VASP then ran HSE06 on three of the defect's structures and on the perfect cell, with the atoms held. Those are the states that were stable in r²SCAN or might become so, and the hybrid hasn't tested any other charge. The valence-band top is the perfect cell's highest level, moved by r²SCAN's step from its k-point to the true top, and the gap of 0.6 eV is HSE06's by our DFT code.", "As the Fermi level rises through the gap, the defect's charge goes from +1 to 0. (+1/0) lies 0.38 eV above the valence-band top and 0.24 eV below the conduction-band bottom. No negative state was found to be stable in the gap.", "Counting from the valence-band top, the study from r²SCAN's energies, in the same gap, has (+1/0) at 0.39 eV.", "At a charge of +1, with one unpaired electron and 32% of the atoms' spin on one O and one Ca, it has 5 Ca at 2.28 to 2.41 Å, where Si had 12 Ca at 3.10 to 3.56 Å (of which 7 Ca are now 3.99 to 4.89 Å away), and lies 1.5 Å off the site. At a charge of 0, it has 5 Ca at 2.22 to 2.37 Å, where Si had 12 Ca at 3.10 to 3.56 Å (of which 7 Ca are now 3.98 to 4.94 Å away), and lies 1.7 Å off the site.", "No run was made at a negative charge, since the search stops where PBEsol shows no level of the defect's own for more electrons, so such a state isn't ruled out.", "The remaining notes are on the crystal's structure and ground state.", "In r²SCAN, a gap as narrow as this crystal's is often half the real one, or less."]}, "run_times": {"this_property": ["Our DFT code, r²SCAN single point (20 atoms, 24 k-points): 11 s on 4 vCPUs (AMD EPYC).", "Our DFT code, HSE06 single point (20 atoms, 32 k-points): 1.8 min on 16 vCPUs (AMD EPYC).", "Our DFT code, r²SCAN single point with band energies (20 atoms, 54 k-points, bands at 4 k-points): 20 s on 4 vCPUs (AMD EPYC).", "Our DFT code, r²SCAN DFPT permittivity and Born charges with their ground state (20 atoms, 24 k-points): 2.4 min on 16 vCPUs (AMD EPYC).", "Our DFT code, r²SCAN DFPT Γ-point phonons with their ground state (20 atoms, 24 k-points): 23 min on 16 vCPUs (AMD EPYC).", "pydefect, finite-size charge corrections, 11 runs: 2 to 3 s each on 4 vCPUs, summing to 24 s.", "Its runs, timed or not, include those on the perfect crystal, and the semilocal search for the defect's structures."]}}